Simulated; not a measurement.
{"formula": "NbP4O12", "space_group": "C2/c", "property": "relaxed structure and formation energy", "method": {"name": "r²SCAN", "program": "dft", "known_error": "On oxides and halides in our tests, it missed measured formation enthalpies by 0.07 eV per atom and volumes by 1% on average. Its competing phases and elements may have used any of our builds. Put on one zero, their energies agreed within 0.13 meV per atom in nine of ten, but about one magnetic run in fifty ended in another state."}, "notes": ["The hull is built from a list of measured and predicted phases of these elements, in the same method. Most of those were relaxed by a learned potential and then loosely by DFT, which in a few left the potential's cell as it was.", "In our tests the cohesive energies of 22 transition metals missed by 0.4 eV per atom on average, and a compound carries its elements' errors in proportion.", "A label such as P1 counts that element's sites, in the structure's order.", "The formation energy is relative to bcc Nb, black P (measured enthalpies usually start from red P or else from white P, which lies higher) and O₂ molecules.", "The relaxed crystal is itself among the listed phases, one from the Materials Project.", "r²SCAN can choose the wrong magnetic order, or give one to a crystal that really has none."], "caution": "Some of these results are doubtful; see the notes after them.", "structure": {"cell": {"a": 12.141, "b": 8.367, "c": 10.356, "beta": 121.42}, "sites": [["Nb", "4e", 0, 0.0547, 0.25], ["P", "8f", -0.0003, 0.2638, 0.973], ["P", "8f", 0.2009, 0.4844, 0.1871], ["O", "8f", 0.0282, 0.1244, 0.9058], ["O", "8f", 0.0248, 0.2328, 0.4018], ["O", "8f", 0.1131, 0.3616, 0.6602], ["O", "8f", 0.1179, 0.3846, 0.033], ["O", "8f", 0.1856, 0.0432, 0.3251], ["O", "8f", 0.2294, 0.4024, 0.3248]], "relaxed_in": "r²SCAN", "before_relaxation": {"source": "a calculated one from the Materials Project", "space_group": "C2/c", "cell": {"a": 11.917, "b": 8.442, "c": 10.338, "beta": 119.93}, "sites": [["Nb", "4e", 0, 0.059, 0.25], ["P", "8f", 0.0095, 0.2645, 0.9787], ["P", "8f", 0.1995, 0.4871, 0.1985], ["O", "8f", 0.0331, 0.1255, 0.9052], ["O", "8f", 0.0341, 0.2356, 0.4089], ["O", "8f", 0.0872, 0.3813, 0.6494], ["O", "8f", 0.1414, 0.3644, 0.0586], ["O", "8f", 0.1883, 0.0627, 0.3138], ["O", "8f", 0.2292, 0.4194, 0.3424]]}}, "values": {"formation_energy_eV_per_atom": -2.328, "energy_above_hull_meV_per_atom": 16, "cohesive_energy_eV_per_atom": 5.51, "band_gap_eV": 0.96, "gap_is_direct": false, "least_direct_gap_eV": 0.98, "density_g_per_cm3": 3.02, "volume_Å3_per_atom": 13.2, "magnetic_order": "antiferromagnetic", "kind_of_order_is_decided_in_this_method": false, "net_moment_μB_per_formula_unit": 0.0, "dimensions_of_bonding": 3, "is_polar": false, "nearest_neighbours_Å": {"P–O": 1.45, "Nb–O": 1.97}, "neighbours": {"Nb": "6 O (2 at 1.97, 2 at 2.07 and 2 at 2.10 Å) [NbO₆ octahedron]", "P1 and P2": "4 O at 1.45 to 1.61 Å", "O1, O2 and O5": "1 P at 1.49 to 1.53 Å and 1 Nb at 1.97 to 2.10 Å (P–O–Nb 140 to 159°)", "O3 and O4": "2 P at 1.57 to 1.61 Å (134 to 140° apart)", "O6": "1 P at 1.45 Å"}, "lowest_mixture_of_other_formulas": [{"formula": "Nb2(PO4)3", "space_group": "R-3c", "share_of_atoms": 0.5, "formation_energy_eV_per_atom": -2.595, "structure_is_from": "the Materials Project"}, {"formula": "P2O5", "space_group": "Pnma", "share_of_atoms": 0.494, "formation_energy_eV_per_atom": -2.118, "structure_is_from": "the Materials Project"}, {"formula": "P", "share_of_atoms": 0.006}], "energy_above_that_mixture_meV_per_atom": 16}, "notes_on_the_results": {"notes": ["DFT reaches this structure both by itself and after a learned potential has taken the relaxation's first steps. No distortion of lower symmetry was looked for, except any that an order of spins or orbitals brings, so the crystal may be unstable against one.", "The lowest orders that were compared lie within 1 meV per magnetic atom of each other, so in this method the crystal would order only below about 10 K, if at all, unless other pairs of spins couple more strongly.", "Through its 6 O, Nb shares corners with 6 P. Through its 4 O, P1 shares corners with 2 Nb and 2 P (P–O–P 134 to 140°). Through its 4 O, P2 shares corners with 1 Nb and 2 P (P–O–P 134 to 140°).", "Learned potentials relaxed some other structures of this formula and put them higher, and DFT didn't calculate them, so one may still be lower. Of those with another symmetry than this one, the nearest is in space group Pbcn, and is estimated to lie about 20 meV per atom higher.", "The magnetic order is undecided, since the lowest states are too close to rank with confidence.", "The gap depends on the order: in r²SCAN and on the same k-points, another state, with a net moment of 1.0 μB per formula unit, has a gap that is 0.20 eV narrower.", "The band gap is indirect, from the zone-boundary point k = (0, 0, 0.5) to the zone-boundary point k = (1, 0, 0). The least direct gap lies at the zone-boundary point k = (1, 0, 0). Here k is in the reciprocal axes of the conventional cell.", "Without a U, the gap in r²SCAN of a compound with moments on an open d shell can be several times too narrow."]}, "run_times": {"relaxation_and_ground_state": ["The learned potential PET-MAD, first guess at the structure, which DFT may not use (34 atoms): 26 s on 4 vCPUs (Intel Xeon).", "r²SCAN single point, 19 runs: from 9 s (34 atoms, 48 k-points, light settings) to 39 s (34 atoms, 100 k-points, spin-polarised) on 16 vCPUs, summing to 6.6 min.", "r²SCAN relaxation, 2 runs (34 atoms, spin-polarised, 9 steps): 32 s (30 k-points) and 39 s (48 k-points) on 16 vCPUs (AMD EPYC).", "r²SCAN single point with band energies, 2 runs (34 atoms, 100 k-points, spin-polarised): 62 s (bands at 49 k-points) and 97 s (bands at 105 k-points) on 16 vCPUs (AMD EPYC).", "Together these used 2.8 vCPU-hours."]}}